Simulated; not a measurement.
{"formula": "ScZrPtCu", "space_group": "F-43m", "property": "optical response and colour of a metal", "method": {"name": "r²SCAN", "program": "dft", "known_error": "In our tests on 21 metals, its reflectance near 633 nm missed the measured one by 4 percentage points in the median, but by 19 to 28 in copper, TiN and AuAl₂, and in an earlier test by 38 in VN."}, "notes": ["The spectrum is that of independent particles, without local fields or spin–orbit coupling. The free electrons' damping isn't calculated, but taken as 0.1 eV. The transitions between bands are smeared by 0.1 eV, and their lifetimes, which would smooth peaks and dips, are left out.", "A reflectance is a flat surface's at normal incidence, and the colour is that of its mirror reflection in daylight. They and ε are means over polarisations. The film is free-standing and has that mean ε, and the sunlight is AM1.5G. The sphere is far smaller than the wavelength, and a value for a range is a mean over photon energy. The dip is the lowest clear local minimum from 390 to 750 nm, and its place is only rough.", "r²SCAN puts the filled d bands of Cu too high, so any transitions from them begin too low, in a true metal by some tenths of an eV.", "The lowest plasmon is taken as the first energy at which ε₁ rises through zero with an ε₂ under 2, or under 5 if that zero is sharp. The strongest peak of energy loss can lie far higher. Over 8 eV ε₁ often grazes zero, so the plasmon can be many eV wide, and another zero could have counted. Its energy hasn't been tested against measurement."], "values": {"unscreened_plasma_energy_of_free_electrons_eV": 3.54, "lowest_plasmon_eV": 12.83, "interband_onset_eV": null, "reflectance_percent": {"450 nm": 29, "550 nm": 36, "633 nm": 48, "650 nm": 53}, "permittivity_at_633_nm": {"ε1": -3.1, "ε2": 7.1}, "dip_in_reflectance": {"wavelength_nm": 420, "reflectance_percent": 28}, "interband_ε2": {"0.5 eV": 112, "0.75 eV": 48, "1 eV": 43, "1.25 eV": 20, "1.5 eV": 12, "2 eV": 6.9, "3 eV": 6.5, "5 eV": 11}, "plasmonic_quality_−ε1/ε2_at_633_nm": 0.44, "colour_CIELAB": {"L*": 67, "a*": 6, "b*": 10, "C*": 12}, "sunlight_absorbed_by_an_opaque_piece_percent": 42, "daylight_through_a_10_nm_film_percent": 50, "absorption_of_a_small_sphere_in_water_um2_per_um3": {"400 to 700 nm": 24, "700 to 1350 nm": 6.4}, "mean_interband_ε2_from_800_to_2500_nm": 42}, "structure": {"cell": {"a": 6.568}, "sites": [["Sc", "4a", 0, 0, 0], ["Zr", "4b", 0.5, 0.5, 0.5], ["Pt", "4c", 0.25, 0.25, 0.25], ["Cu", "4d", 0.75, 0.75, 0.75]], "relaxed_in": "r²SCAN", "starting_structure": "a calculated one from the Open Quantum Materials Database"}, "ground_state": {"method": "r²SCAN", "program": "dft", "energy_above_hull_meV_per_atom": 66, "magnetic_order": "none"}, "notes_on_the_results": {"notes": ["The mean ε₁ first rises through zero at 2.18 eV, but with an ε₂ of 7.4 that is too damped to count as a plasmon. The lowest zero that is sharp, or has little loss, is the plasmon at 12.83 eV.", "Up to 8 eV, the mean ε₂ of the transitions between bands has local peaks of 14 at 4.4 eV and 13 at 5.2 eV. It is already over 1 at 0.3 eV, the lowest energy that is looked at, so no onset is given. A clear window, in which it stays under 1 just above the plasmon, is looked for only where the plasmon lies under 5 eV.", "Between 0.5 and 5 eV, a small sphere of it in water absorbs with its most prominent peak at 1.99 eV, where its cross-section for each volume is 30 μm² per μm³ and ε is −2.5 + 7.0i. By 5 eV that cross-section has risen further, to 38. The sphere's plasmon needs ε₁ near −3.5 and a small ε₂."]}, "run_times": {"this_property": ["r²SCAN single point with independent-particle optics (4 atoms, 1,024 k-points, 69 bands, k·p interpolation between the k-points): 24 s on 4 vCPUs (AMD EPYC)."]}}